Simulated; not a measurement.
{"formula": "Bi2Te2Se", "space_group": "R-3m", "property": "core-level shift in X-ray photoemission", "of": {"line": "Se 3d", "reference": "2H-NbSe₂, in space group 194"}, "method": {"name": "r²SCAN without spin–orbit coupling, with a core electron taken out of one atom in a supercell of 80 atoms, and the valence electrons relaxed (ΔSCF). Our own script subtracts the reference crystal's result", "program": "VASP 6.6.1, with our DFT code and pydefect 0.10.1 for a charged supercell's images", "known_error": "In our tests on 31 lines of mostly covalent crystals with a gap and no oxygen or halogen, it missed the measured shifts by 0.3 eV on average, usually too high, and by about 0.9 in diamond, AlN and ZnS, while in ionic oxides most shifts were about 1 eV too high."}, "notes": ["The hole leaves the supercell charged. The screening part includes a correction of +0.08 eV for its periodic images, with the electrons' permittivity of 14.4 to 22.7 that our DFT code gives in r²SCAN.", "Counted from the valence band's top, as the known error's measurements of such crystals are too, a shift tells as much of that top as of the atom's charge. Counted from the Fermi level, as most spectra are, the line would lie higher by up to that top's real distance from the conduction band. The top is r²SCAN's, whose error differs between kinds of state, so a small shift between two crystals with unlike tops may be the functional's.", "If the valence band's top is mainly of the p states of Te, spin–orbit coupling would raise it, and the shift with it, by tenths of an eV.", "A positive shift is a higher binding energy than the reference's. The initial-state part is from the level's depth in the ground state, and the screening part is positive where the hole is screened less well than in the reference. Satellites, vibrations and surfaces are left out.", "The level's depth is from the crystal's own cell, and the screening part from two runs of the supercell with the same settings, with the hole and without. There the hole's atom is a species of its own, and the others may have softer PAW files.", "The reference was calculated at its measured structure.", "The remaining notes are on the crystal's structure and ground state.", "The ground state's two gaps alone don't show whether spin–orbit coupling has inverted the bands.", "Without spin–orbit coupling, the gap in r²SCAN+rVV10 of a compound of Pb, Bi or Po can be far wider than the real one, as it is in PbTe and Bi₂Te₃.", "With spin–orbit coupling a gap in r²SCAN+rVV10 is usually too narrow, unless the bands are inverted, so it needn't be nearer the real one than the gap without."], "values": {"binding_energy_from_the_valence_band_top_eV": 53.17, "binding_energy_shift_eV": 0.07, "initial_state_part_eV": 0.06, "screening_part_eV": 0.01, "counted_from": "the valence band's top", "reference_counted_from": "the Fermi level"}, "structure": {"cell": {"a": 4.302, "c": 30.935}, "sites": [["Bi", "6c", 0, 0, 0.3931], ["Te", "6c", 0, 0, 0.2168], ["Se", "3a", 0, 0, 0]], "relaxed_in": "r²SCAN+rVV10", "starting_structure": "a calculated one from the Materials Project"}, "ground_state": {"method": "r²SCAN+rVV10", "program": "our DFT code", "energy_above_hull_meV_per_atom": 0, "magnetic_order": "none"}, "run_times": {"this_property": ["Our DFT code, r²SCAN DFPT permittivity and Born charges with their ground state (5 atoms, 242 k-points, 4,840-point k-mesh for the field's response in a reduced basis): 7.0 min on 32 vCPUs (AMD EPYC).", "pydefect, image-charge correction: 2 s on 4 vCPUs (Intel Xeon).", "Its runs, timed or not, include those on its reference."]}}